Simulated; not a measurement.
{"formula": "Tl3MnSb2Te6", "space_group": "C2/m", "property": "magnetic ground state among collinear orders", "method": {"name": "r²SCAN+rVV10", "program": "dft", "known_error": "On metals of V to Ni other than oxides and halides in our tests, it told rightly whether a magnet has a net moment or is an antiferromagnet in 82 of 96, made strong magnets' net moments 14% too large on average, and gave moments to 13 of 22 that have no magnetic order. Its competing phases and elements may have used any of our builds. Put on one zero, their energies agreed within 0.13 meV per atom in nine of ten, but about one magnetic run in fifty ended in another state."}, "notes": ["The moments are spins alone, and a site's is that within a sphere whose radius is about 0.4 of its atom's shortest bond.", "A label such as Te1 counts that element's sites, in the structure's order.", "The values with spin–orbit coupling rest on a further run, with no atom moved and the spins started along c. All the others leave it out.", "The polarisation is averaged over about 0.1 eV.", "Moments that are too large can reverse the polarisation's sign, as they do in iron.", "In our tests, without rVV10, r²SCAN made most magnetic metals' net moments too large, a few by over half. A weak moment can be several times too large, and even a large one may not be real."], "caution": "Some of these results are doubtful; see the notes after them.", "structure": {"cell": {"a": 7.522, "b": 13.057, "c": 8.074, "beta": 108.14}, "sites": [["Tl", "2a", 0, 0, 0], ["Tl", "4g", 0, 0.3244, 0], ["Mn", "2d", 0, 0.5, 0.5], ["Sb", "4h", 0, 0.1647, 0.5], ["Te", "4i", 0.2568, 0, 0.7179], ["Te", "8j", 0.2286, 0.3421, 0.7142]], "relaxed_in": "r²SCAN+rVV10", "starting_structure": "a calculated one from the Alexandria database"}, "values": {"magnetic_order": "ferromagnetic", "kind_of_order_is_decided_in_this_method": true, "net_moment_μB_per_formula_unit": 4.19, "magnetisation_T": 0.13, "site_moments_μB": {"Mn": 4.3, "Te1": -0.05, "Te2": -0.04}, "spin_polarisation_at_fermi_level_percent": 79, "with_spin_orbit": {"sizes_of_spin_moments_μB": {"Mn": 4.32}, "net_spin_moment_μB_per_formula_unit": 4.28}, "without_it_on_the_same_k_points": {"sizes_of_spin_moments_μB": {"Mn": 4.31}, "net_spin_moment_μB_per_formula_unit": 4.21}, "list_of_orders": [{"order": "parallel spins", "energy_meV_per_magnetic_atom": 0}, {"order": "spins opposed in 1/3 of the Mn–Mn pairs at 7.53 Å and none at 8.07 Å", "energy_meV_per_magnetic_atom": 28}, {"order": "spins opposed in 2/3 of the Mn–Mn pairs at 7.53 Å and all at 8.07 Å", "energy_meV_per_magnetic_atom": 37}, {"order": "spins opposed in 2/3 of the Mn–Mn pairs at 7.53 Å and none at 8.07 Å", "energy_meV_per_magnetic_atom": 47}]}, "ground_state": {"method": "r²SCAN+rVV10", "program": "dft", "energy_above_hull_meV_per_atom": 10}, "notes_on_the_results": {"notes": ["By their coarse meshes of k-points, the list's energies can be several meV off.", "This is the lowest state found from seven collinear starts. The list's distances and energies, per Mn, are from rougher runs with fewer k-points, on the structure relaxed from parallel spins. With the two compared states relaxed and with the full k-points, the best other state of short period (spins opposed in 2/3 of the pairs at 7.53 Å and all at 8.07 Å) lies 34 meV per Mn higher. An order that turns over less often, as with two layers up and two down, or unevenly, as with one spin in four, lies closer to parallel spins, at +28 meV per Mn in the rougher runs, but isn't counted as the best other state. The list leaves out further states, from +42 up.", "The ground state's Fermi level lies about 0.6 eV below a gap of about 0.4 eV, with 1 hole between them for every 12 atoms."]}}